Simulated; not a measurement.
{"formula": "LaSb", "space_group": "Fm-3m", "property": "relaxed structure and ground state", "method": {"name": "HSEsol", "program": "dft", "in_general": "The crystal is relaxed with density functional theory in a plane-wave PAW code, using HSEsol, a hybrid of PBEsol with a quarter of exact exchange at short range, with spin. DFT starts from a learned potential's guess (PET-MAD or PET-OMat) where that lies near the starting structure, and from the starting structure too where the guess goes far. A few collinear magnetic orders are tried wherever a moment survives, and the relaxation keeps the starting symmetry unless such an order lowers it. All this is at 0 K, for perfectly ordered crystals, without zero-point energy, spin–orbit coupling, a Hubbard U or long-range dispersion forces. Here r²SCAN relaxes each crystal first and searches its magnetic orders. HSEsol then relaxes it again on a coarser k-mesh, and its energy is corrected to the usual mesh by the change that r²SCAN shows between the two. In HSE06, where we tested it, that leaves an error of about 2 meV per atom in an insulator, and up to 20 in a metal. Where both functionals give a crystal no moments and a gap of over 0.15 eV, and r²SCAN shows that the coarser mesh displaces its structure, that is corrected in the same way.", "caveats": ["HSEsol keeps HSE06's screening length, which HSE06's authors chose partly by its agreement with 13 solids' measured band gaps."]}, "notes": ["HSEsol began from r²SCAN's result, and ran on a coarser k-mesh. Its energy is corrected to the usual mesh by the change that r²SCAN shows between the two, which in a metal leaves it uncertain by 5 to 20 meV per atom."], "values": {"volume_Å3_per_atom": 33.9, "density_g_per_cm3": 6.38, "formation_energy_eV_per_atom": -1.506, "band_gap_eV": 0.0, "magnetic_order": "none"}, "structure": {"cell": {"a": 6.473}, "sites": [["La", "4a", 0, 0, 0], ["Sb", "4b", 0.5, 0.5, 0.5]], "relaxed_in": "HSEsol", "starting_structure": "a measured one from the Crystallography Open Database", "before_relaxation": {"space_group": "Fm-3m", "cell": {"a": 6.49}, "sites": [["La", "4a", 0, 0, 0], ["Sb", "4b", 0.5, 0.5, 0.5]]}}, "measured": ["Measured at an unlisted temperature: a = 6.490 Å (Abdusalyamova et al., Journal of the Less-Common Metals 166, 221, 1990; COD 1537613). The relaxed volume is 0.8% smaller."], "notes_on_the_results": {"notes": ["Relaxed LaSb: space group Fm-3m, 2 atoms in the primitive cell, 33.90 Å³ per atom, 6.38 g/cm³", "Neighbours: La has 6 Sb at 3.24 Å [octahedron]. Sb has 6 La at 3.24 Å [octahedron].", "Formation energy: −1.506 eV per atom, from double hcp La (space group P6_3/mmc) and rhombohedral Sb (space group R-3m).", "Magnetism: no moments. No lower state with moments came from a search in r²SCAN.", "r²SCAN had relaxed the crystal to 35.34 Å³ per atom.", "Band gap (HSEsol): none, as the valence and conduction bands overlap, by at least 0.32 eV."]}, "run_times": {"this_calculation": ["r²SCAN single point, 6 runs (2 atoms): from 1 s (9×9×9 k-mesh) to 9 s (9×9×9 k-mesh, spin-polarised, light settings) on 4 vCPUs, summing to 21 s.", "r²SCAN relaxation, 2 runs (2 atoms): 6 s (11×11×11 k-mesh, 4 steps) and 12 s (14×14×14 k-mesh, 2 steps) on 4 vCPUs.", "HSEsol relaxation (2 atoms, 9×9×9 k-mesh, 5 steps): 97 s on 16 vCPUs (AMD EPYC).", "Together these used 28 vCPU-minutes."]}}